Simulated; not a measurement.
{"formula": "C8H8CdN4S2", "space_group": "C2/c", "property": "Bader charges", "method": {"name": "r²SCAN+rVV10, with Bader's analysis of the density", "program": "our DFT code", "known_error": "In our tests on over 100 crystals, our DFT code's and VASP's mean charges of an element differed by 0.01 e in the median, and by about 0.3 e at most, in perchlorates, where our DFT code's match a calculation with all the electrons."}, "notes": ["Sites are numbered by element in the order of the structure's list, and are given only where an element's atoms differ by 0.05 e or more.", "A Bader charge is not an oxidation state: in a salt it's usually smaller, and in an alloy it also counts how the atoms share the space.", "Our own script averages the atoms' charges, and gives any maximum of the density on a bond between two like atoms of a non-metal or metalloid to those atoms.", "The remaining notes are on the crystal's structure and ground state.", "The gap in r²SCAN+rVV10 is typically 20 to 30% too narrow, by our tests."], "values": {"mean_charges_e": {"Cd": 1.24, "C": 0.22, "N": -1.31, "H": 0.25, "S": 0.13}, "charges_of_unlike_sites_e": {"C1": -0.02, "C2": -0.01, "C3": 0.33, "C4": -0.03, "C5": 0.58, "N1": -1.2, "N2": -1.41, "H1": 0.09, "H2": 0.05, "H3": 0.07, "H4": 0.43, "H5": 0.43}, "mean_basin_volumes_Å3": {"Cd": 15.5, "C": 11.0, "N": 16.5, "H": 5.1, "S": 30.7}}, "structure": {"cell": {"a": 10.548, "b": 12.759, "c": 8.339, "beta": 104.73}, "sites": [["Cd", "4e", 0, 0.2109, 0.25], ["C", "4e", 0, 0.5774, 0.25], ["C", "4e", 0, 0.7951, 0.25], ["C", "8f", 0.0597, 0.2597, 0.8937], ["C", "8f", 0.0596, 0.369, 0.8945], ["C", "8f", 0.2311, 0.3813, 0.4633], ["N", "8f", 0.1156, 0.204, 0.042], ["N", "8f", 0.1539, 0.3344, 0.3633], ["H", "4e", 0, 0.4926, 0.25], ["H", "4e", 0, 0.8801, 0.25], ["H", "8f", 0.1047, 0.4111, 1.0077], ["H", "8f", 0.1349, 0.1275, 0.0218], ["H", "8f", 0.1986, 0.2382, 0.1113], ["S", "8f", 0.1631, 0.0513, 0.3978]], "relaxed_in": "r²SCAN+rVV10", "starting_structure": "a measured one from the Crystallography Open Database"}, "ground_state": {"method": "r²SCAN+rVV10", "program": "our DFT code", "energy_above_hull_meV_per_atom": 189, "magnetic_order": "none"}, "run_times": {"this_property": ["Our DFT code, r²SCAN+rVV10 single point with Bader charges (46 atoms, 84 k-points): 31 s on 16 vCPUs (AMD EPYC)."]}}